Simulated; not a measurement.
{"formula": "MnC6O2N6H8", "space_group": "C2/m", "property": "orbital make-up of the electronic states", "method": {"name": "r²SCAN+rVV10, with Löwdin's projections of the states", "program": "our DFT code", "known_error": "In our tests on 61 crystals, our DFT code and VASP agreed within 0.05 eV on a centre and 1 point on a share nine times in ten, but another choice of orbitals often changes a share by 10 to 60% of itself, and typically moves a centre by 0.1 eV, or by 0.3 for an early metal's d and 0.7 for a metal's p."}, "notes": ["Our DFT code projects the states on free atoms' orbitals, made orthogonal by Löwdin's method, and our own script averages over energy, so counts and shares are approximate.", "A shell's centre is the mean energy of the middle 80% of its filled states, over all its element's atoms, and its marks are the means around their 10% and 90% points. Its count includes its share of the bonds, so a formally empty shell has one too.", "What a shell has below the lowest energy that is counted, as in the 2s bands of N, O and F, is left out, so its count can be short.", "Energies are from the valence-band top, and states are counted down to −12 eV. A shell may have gaps between its marks, so its centre is a mean and needn't be a level. Weight in a distant band can pull a mark far out, and the centre too.", "The shares of the highest filled and the lowest empty state are means over any states that are degenerate with them. Those within 0.3 eV can differ, since a flatter band nearby can outweigh that state.", "The rest of the states lies in shells that aren't named, such as most elements' outer s, or in no orbital, as between the atoms. Most metals' empty p shells aren't projected on, so their neighbours' counts and shares take in part of that weight.", "The remaining notes are on the crystal's structure and ground state.", "Without a U, the gap in r²SCAN+rVV10 of a compound with moments on an open d shell can be several times too narrow.", "r²SCAN+rVV10 can choose the wrong magnetic order, or give one to a crystal that really has none."], "structure": {"cell": {"a": 12.052, "b": 7.484, "c": 6.427, "beta": 119.76}, "sites": [["Mn", "2a", 0, 0, 0], ["C", "4i", 0.2367, 0, 0.8848], ["C", "8j", 0.0835, 0.3486, 0.3563], ["O", "4i", 0.1918, 0, 0.0532], ["N", "4i", 0.377, 0, 0.5324], ["N", "8j", 0.0536, 0.2063, 0.2729], ["H", "4i", 0.1532, 0, 0.706], ["H", "4i", 0.2632, 0, 0.2182], ["H", "8j", 0.2064, 0.3801, 0.0928]], "relaxed_in": "r²SCAN+rVV10", "starting_structure": "a measured one from the Crystallography Open Database"}, "values": {"filled_shells": {"Mn 3d": {"electrons_per_atom": 5.2, "centre_eV": -1.55, "lower_mark_eV": -5.3, "upper_mark_eV": 0.0}, "C 2p": {"electrons_per_atom": 2.2, "centre_eV": -5.63, "lower_mark_eV": -7.6, "upper_mark_eV": -3.4}, "O 2p": {"electrons_per_atom": 4.5, "centre_eV": -5.13, "lower_mark_eV": -8.8, "upper_mark_eV": -2.0}, "N 2p": {"electrons_per_atom": 3.5, "centre_eV": -4.55, "lower_mark_eV": -7.0, "upper_mark_eV": -1.7}, "H 1s": {"electrons_per_atom": 0.5, "centre_eV": -5.67, "lower_mark_eV": -8.8, "upper_mark_eV": -2.6}}, "shares_within_0.3_eV_of_the_valence_band_top_percent": {"Mn 3d": 71, "N 2p": 9, "O 2p": 5, "C 2p": 3, "H 1s": 1, "the rest": 11}, "shares_within_0.3_eV_of_the_conduction_band_bottom_percent": {"Mn 3d": 53, "C 2p": 27, "N 2p": 12, "H 1s": 1, "the rest": 6}, "shares_of_the_highest_filled_state_percent": {"Mn 3d": 70, "N 2p": 13, "C 2p": 3, "the rest": 14}, "shares_of_the_lowest_empty_state_percent": {"Mn 3d": 51, "C 2p": 27, "N 2p": 13, "H 1s": 2, "O 2p": 1, "the rest": 7}}, "ground_state": {"method": "r²SCAN+rVV10", "program": "our DFT code", "energy_above_hull_meV_per_atom": 295, "magnetic_order": "antiferromagnetic"}, "run_times": {"this_property": ["Our DFT code, r²SCAN+rVV10 single point with density of states (46 atoms, 48 k-points, 384-point k-mesh for the density of states, spin-polarised): 3.5 min on 16 vCPUs (AMD EPYC)."]}}